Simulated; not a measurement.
{"formula": "Ga4AlSb5", "space_group": "R3m", "property": "doping limits", "method": {"name": "r²SCAN+rVV10 supercells of the charged native defects, at one k-point, corrected for their size, and set against HSE06's band edges", "program": "VASP 6.6.1, with our DFT code for the band edges and the permittivity, and pydefect 0.10.1 for the correction", "known_error": "Where two crystals' limits differed by 0.75 eV or more, the one with the lower value had reached the higher measured carrier density in 26 of 26 p-type pairs, mostly against three oxides, and 36 of 47 n-type ones, and in wide gaps the limits can be too hopeful by 0.7 eV or more."}, "notes": ["A limit is the Fermi level at which the first of these native defects costs nothing, and says nothing of whether a dopant dissolves or is shallow.", "The remaining notes are on the crystal's structure and ground state.", "Without spin–orbit coupling, a narrow gap in r²SCAN+rVV10 of a compound of Sb, Te, Hg or Tl can be too wide as well as too narrow.", "With spin–orbit coupling a gap in r²SCAN+rVV10 is usually too narrow, so it needn't be nearer the real one than the gap without."], "structure": {"cell": {"a": 4.325, "c": 52.961}, "sites": [["Ga", "3a", 0, 0, 0], ["Ga", "3a", 0, 0, 0.2004], ["Ga", "3a", 0, 0, 0.3998], ["Ga", "3a", 0, 0, 0.6002], ["Al", "3a", 0, 0, 0.8], ["Sb", "3a", 0, 0, 0.0499], ["Sb", "3a", 0, 0, 0.2503], ["Sb", "3a", 0, 0, 0.4498], ["Sb", "3a", 0, 0, 0.6501], ["Sb", "3a", 0, 0, 0.8504]], "relaxed_in": "r²SCAN+rVV10", "starting_structure": "a guess, made by putting other elements into another crystal's structure, and relaxing or resizing it with learned potentials"}, "values": {"host_band_gap_eV": 0.96, "p_type_limit_above_valence_band_eV": -0.79, "n_type_limit_below_conduction_band_eV": -0.15, "growth_for_these_limits": "the best for each doping"}, "ground_state": {"method": "r²SCAN+rVV10", "program": "our DFT code", "energy_above_hull_meV_per_atom": 1, "magnetic_order": "none"}, "notes_on_the_results": {"notes": ["The limits are from vacancies of Ga, Al and Sb; interstitial Ga, Al and Sb; the antisites Sb on Ga, Sb on Al, Ga on Sb, Ga on Al and Al on Sb. Of the sites of Ga and Sb, only three each were calculated. Net charges are in brackets, with any spin. With its electrons paired, each is taken at its usual charges, or, if it has none, at growing charges of both signs, up to one that is too great for it, and beyond 4 only as far as its ions' full charges lead. Unpaired electrons are tried where one of those states has a level for them. A listed state needn't be the defect's stable one anywhere in the gap, and at a high charge may include carriers that the host traps beside it. The supercell has 70 atoms, and its images lie 11.4 Å apart. There, at one mean-value k-point, away from Γ, VASP relaxed 67 defect structures with PBEsol, and then, with r²SCAN+rVV10, each defect's best at each charge that it held. A relaxation stops, often at its first step in the second functional, once it is predicted to gain under 4 meV more in the first or 8 meV in the second, and that gain is counted. One that runs out of steps may have up to 50 meV left. The size correction (after Kumagai and Oba) uses a static permittivity of 15.0 to 15.2 by axis.", "Aligned by the mean electrostatic potential, HSE06's valence-band top lies 0.15 eV below r²SCAN+rVV10's, and its conduction-band bottom 0.21 eV above r²SCAN+rVV10's, whose gap is 0.60 eV with the supercell's settings. These values leave out spin–orbit coupling, which narrows the ground state's gap by 0.21 eV. The chemical potentials are bounded by the crystal's competing phases, calculated in our DFT code with r²SCAN+rVV10 at 0 K. Any lower form of its own formula is ignored.", "p-type limit: −0.79 eV, counted from the valence-band top into the gap, and so inside the band. Only with the Fermi level there would Sb on Al (2+) cost nothing. This is in the growth that favours p-type doping most, with chemical potentials, counted from the elements at 0 K, of 0.00 eV for Ga, −0.06 eV for Al and −0.41 eV for Sb, in equilibrium with elemental Ga, solid AlSb from the Materials Project and solid GaSb from the Materials Project.", "In that growth, with the Fermi level at the valence-band top, the formation energies, in the order in which the donors would pin it, are 1.58 eV for Sb on Al (2+), 1.60 eV for Sb on Ga (2+), 2.12 eV for interstitial Al (2+, spin 1/2), 3.53 eV for the Sb vacancy (3+), 3.55 eV for interstitial Sb (3+), 1.42 eV for interstitial Ga (+), 3.19 eV for the Sb vacancy (2+, spin 1/2), 1.79 eV for Sb on Al (+, spin 1/2), 1.82 eV for Sb on Ga (+, spin 1/2), 3.77 eV for interstitial Sb (2+, spin 1/2), 1.94 eV for interstitial Al (+), 2.59 eV for the Sb vacancy (+) and 3.22 eV for interstitial Sb (+). Where a defect costs more at a greater charge, by these energies it never takes that charge with the Fermi level in the gap. Sb on Al (2+) has 4 Sb at 2.82 to 2.86 Å, where Al had 4 Sb at 2.66 Å.", "n-type limit: −0.15 eV, counted from the conduction-band bottom into the gap, and so inside the band. Only with the Fermi level there would the Ga vacancy (3−) and Ga on Sb (2−) cost nothing. By HSE06's edges that is too near the edge to tell whether n-type doping is hindered. This is in the growth that favours n-type doping most, with chemical potentials, counted from the elements at 0 K, of −0.30 eV for Ga, −0.36 eV for Al and −0.11 eV for Sb, in equilibrium with solid AlSb from the Materials Project and solid GaSb from the Materials Project.", "In that growth, with the Fermi level at the conduction-band bottom, the formation energies, in the order in which the acceptors would pin it, are 0.46 eV for the Ga vacancy (3−), 0.31 eV for Ga on Sb (2−), 0.55 eV for the Al vacancy (3−), 0.75 eV for Al on Sb (2−), 0.88 eV for the Ga vacancy (2−, spin 1/2), 0.96 eV for the Al vacancy (2−, spin 1/2), 2.36 eV for the Sb vacancy (4−, spin 1/2), 2.02 eV for the Sb vacancy (3−), 0.86 eV for Ga on Sb (−, spin 1/2), 2.28 eV for the Sb vacancy (2−, spin 1/2), 1.29 eV for Al on Sb (−, spin 1/2), 2.44 eV for the Sb vacancy (−) and 2.79 eV for interstitial Sb (−). Where a defect costs more at a greater charge, by these energies it never takes that charge with the Fermi level in the gap. Around the Ga vacancy (3−), its 4 nearest Sb (at first 2.65 Å away) move about 0.35 Å inwards.", "Interstitial Ga (3+), interstitial Ga (2+) and interstitial Al (3+) are left out, since each doesn't hold that charge here, and takes electrons from the valence band or from distant atoms. Interstitial Sb (3−), interstitial Sb (2−), Ga on Al (2−) and Ga on Al (−) are left out, since each doesn't hold that charge here, and gives electrons to the conduction band or to distant atoms. Whether a defect holds a charge was tested only in PBEsol or r²SCAN, so a state that is left out might be held with the Fermi level between r²SCAN's band edge and HSE06's. Both limits lie beyond r²SCAN's own band edges, so such a state could pin the Fermi level sooner. A hole or an electron in a wide orbital that is made of a band's own states is taken to move with that band's edge from r²SCAN to HSE06. The formation energies above include that change, which is 0.31 eV for the Sb vacancy (3+), 0.15 eV for the Sb vacancy (2+, spin 1/2), 0.15 eV for interstitial Al (2+, spin 1/2), 0.15 eV for the Ga vacancy (2−, spin 1/2) and 0.15 eV for the Al vacancy (2−, spin 1/2). Far inside a band, a charge state that wasn't calculated can form first. So may one that the defect doesn't hold at the band's edge. Such a limit can therefore be too hopeful, by up to about 1 eV."]}, "run_times": {"this_property": ["Our DFT code, r²SCAN single point, 2 runs (10 atoms): 9 s (49 k-points) and 15 s (169 k-points) on 4 vCPUs (AMD EPYC).", "Our DFT code, r²SCAN single point with band energies, 3 runs (10 atoms, 100 k-points): from 14 s (bands at 7 k-points) to 27 s (bands at 55 k-points) on 4 vCPUs (AMD EPYC), summing to 57 s.", "Our DFT code, HSE06 single point with band energies (10 atoms, 64 k-points, bands at 2 k-points): 2.0 min on 16 vCPUs (AMD EPYC).", "Our DFT code, r²SCAN DFPT Γ-point phonons, permittivity and Born charges with their ground state (10 atoms, 169 k-points, further k-points of its own for the field's response): 4.4 min on 16 vCPUs (AMD EPYC).", "pydefect, finite-size charge corrections, 93 runs: 2 to 5 s each on 4 vCPUs, summing to 3.8 min.", "Its runs, timed or not, include those on the perfect crystal, and any on an element, but not those behind its hull of competing phases."]}}